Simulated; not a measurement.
{"formula": "MnSe2O5", "space_group": "C2/c", "property": "electric field gradients and quadrupole couplings", "method": {"name": "r²SCAN+U (U = 1.7 eV on Mn)", "program": "dft", "known_error": "In our tests on 74 crystals, none a known magnet or with a U, 83 quadrupole couplings lay typically 10% from the measured ones, but small ones can be far off, and in four salts with nearly degenerate d orbitals Fe's Mössbauer splittings were mostly 1.6 to 3 times too large."}, "notes": ["The gradients are for atoms at rest. Vzz is the tensor's principal value of largest size. A coupling is the size of eQVzz/h, for the isotope's tabulated quadrupole moment Q (Stone, IAEA, INDC(NDS)-0833, 2021). A site's number counts its element's sites in the structure's order.", "The gradients are those of the magnetic state, whose order, uneven filling of the orbitals or slight distortion can give a site a gradient or an asymmetry that the structure's symmetry forbids. Where it makes a site's atoms differ, the largest is given. An NQR line leaves out the hyperfine field of that order, which would split it.", "The remaining notes are on the crystal's structure and ground state.", "In our tests on oxides of divalent Mn or Ni, the gap in r²SCAN with a U was mostly too narrow, by up to 1.8 eV.", "r²SCAN+U can choose the wrong magnetic order, or give one to a crystal that really has none."], "structure": {"cell": {"a": 8.038, "b": 10.952, "c": 5.881, "beta": 118.3}, "sites": [["Mn", "4e", 0, 0.0814, 0.25], ["Se", "8f", 0.1491, 0.3576, 0.1217], ["O", "4e", 0, 0.4203, 0.25], ["O", "8f", 0.154, 0.0664, 0.6713], ["O", "8f", 0.1901, 0.2146, 0.2283]], "relaxed_in": "r²SCAN+U (U = 1.7 eV on Mn)", "starting_structure": "a calculated one from the Materials Project"}, "values": {"sites": {"Mn": {"Vzz_1e21_V_per_m2": 1.01, "asymmetry": 0.58, "Vzz_axis": "at 55° to its shortest bond (to O)", "isotope": "55Mn", "quadrupole_coupling_size_MHz": 8.06, "highest_NQR_line_MHz": 2.29}, "Se": {"Vzz_1e21_V_per_m2": -37.2, "asymmetry": 0.48}, "O1": {"Vzz_1e21_V_per_m2": 16.4, "asymmetry": 0.56, "isotope": "17O", "quadrupole_coupling_size_MHz": 10.2, "highest_NQR_line_MHz": 2.89}, "O2": {"Vzz_1e21_V_per_m2": 13.6, "asymmetry": 0.19, "isotope": "17O", "quadrupole_coupling_size_MHz": 8.42, "highest_NQR_line_MHz": 2.51}, "O3": {"Vzz_1e21_V_per_m2": 13.7, "asymmetry": 0.37, "isotope": "17O", "quadrupole_coupling_size_MHz": 8.46, "highest_NQR_line_MHz": 2.47}}}, "ground_state": {"method": "r²SCAN+U", "program": "dft", "energy_above_hull_meV_per_atom": 0, "magnetic_order": "antiferromagnetic"}, "notes_on_the_results": {"notes": ["By Löwdin's projections, Mn's d orbitals hold 5.19 electrons, and dxy + dx²−y² − (dxz + dyz)/2 − dz² is +0.01, with z along the axis of Vzz. These counts move charge from anions to cations, so they compare only between sites with like neighbours, and to about 0.03 electron. A positive imbalance makes Vzz more positive, but uneven p orbitals, which aren't counted, often outweigh it."]}, "run_times": {"this_property": ["r²SCAN+U single point with electric field gradients (32 atoms, 90 k-points, spin-polarised): 54 s on 16 vCPUs (AMD EPYC).", "r²SCAN+U single point (32 atoms, 90 k-points, spin-polarised): 47 s on 16 vCPUs (AMD EPYC).", "Together these used 27 vCPU-minutes."]}}